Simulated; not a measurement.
{"formula": "Li3PrSb2", "space_group": "P-3m1", "property": "orbital make-up of the electronic states", "method": {"name": "r²SCAN, with Löwdin's projections of the states", "program": "our DFT code", "known_error": "In our tests on 61 crystals, our DFT code and VASP agreed within 0.05 eV on a centre and 1 point on a share nine times in ten, but another choice of orbitals often changes a share by 10 to 60% of itself, and typically moves a centre by 0.1 eV, or by 0.3 for an early metal's d and 0.7 for a metal's p."}, "notes": ["Our DFT code projects the states on free atoms' orbitals, made orthogonal by Löwdin's method, and our own script averages over energy, so counts and shares are approximate.", "A shell's centre is the mean energy of the middle 80% of its filled states, over all its element's atoms, and its marks are the means around their 10% and 90% points. Its count includes its share of the bonds, so a formally empty shell has one too.", "Energies are from the Fermi level, and states are counted down to −17 eV. A shell may have gaps between its marks, so its centre is a mean and needn't be a level. Weight in a distant band can pull a mark far out, and the centre too.", "Densities of states are of both spins, and are converged to about 5%, except beside narrow peaks and in dips. Those at the Fermi level are averaged over about 0.1 eV, so beside a steep edge they take in its tail.", "The rest of the states lies in shells that aren't named, such as most elements' outer s, or in no orbital, as between the atoms. Most metals' empty p shells aren't projected on, so their neighbours' counts and shares take in part of that weight.", "The d shell of Pr is wide enough to take in part of the neighbours' states, so its weight in the filled states and at the Fermi level can be too high.", "These states are calculated without spin–orbit coupling, which would split Sb 5p.", "The remaining notes are on the crystal's structure and ground state.", "Pr is calculated as trivalent, with its 4f electrons held in the core, so their moment and levels are left out. Its PAW file is pslibrary's, regenerated with an added f projector that was set by agreement with VASP.", "The ground state's values with spin–orbit coupling are our DFT code's without it, plus the changes that VASP finds in r²SCAN, since our DFT code can't add it with our PAW files that hold 4f electrons in the core."], "caution": "The crystal's structure or ground state is in some doubt; see the notes after the results.", "structure": {"cell": {"a": 4.608, "c": 7.397}, "sites": [["Li", "1a", 0, 0, 0], ["Li", "2d", "1/3", "2/3", 0.1442], ["Pr", "1b", 0, 0, 0.5], ["Sb", "2d", "1/3", "2/3", 0.7574]], "relaxed_in": "r²SCAN", "starting_structure": "a calculated one from the Materials Project"}, "values": {"filled_shells": {"Pr 5d": {"electrons_per_atom": 2.0, "centre_eV": null, "lower_mark_eV": null, "upper_mark_eV": -1.4}, "Sb 5s": {"electrons_per_atom": 1.6, "centre_eV": -9.22, "lower_mark_eV": -9.6, "upper_mark_eV": -8.2}, "Sb 5p": {"electrons_per_atom": 4.4, "centre_eV": -2.36, "lower_mark_eV": -3.6, "upper_mark_eV": -1.2}}, "states_at_the_fermi_level_per_eV_per_atom": 0.016, "mean_states_per_eV_per_atom_in_ranges_from_the_fermi_level": {"−1.5 to 0 eV": 0.22, "−0.3 to 0 eV": 0.013, "0 to 0.3 eV": 0.054, "0 to 1.5 eV": 0.24}, "shares_at_the_fermi_level_percent": {"Pr 5d": 65, "Sb 5p": 24, "the rest": 11}, "states_at_the_fermi_level_per_eV_per_atom_of_its_element": {"Pr 5d": 0.06, "Sb 5s": 0.0, "Sb 5p": 0.011}}, "ground_state": {"method": "r²SCAN", "program": "our DFT code", "energy_above_hull_meV_per_atom": 0, "magnetic_order_without_4f_moments": "none"}, "notes_on_the_results": {"notes": ["Part of Pr 5d lies far down, among the s bands, which pull its lower mark down to −7.0 eV, and can pull its centre too, which comes out at −2.56 eV, so neither is given as a value.", "Within 1.5 eV of the Fermi level the density of states, per eV and atom and averaged over about 0.1 eV, is highest (0.59) at the lower end of that range. Within 1.5 eV of the Fermi level it is lowest (0.007) at −0.05 eV.", "The remaining notes are on the crystal's structure and ground state.", "The ground state's bands, in r²SCAN, touch or overlap only slightly, and that functional can close a real gap."]}, "run_times": {"this_property": ["Our DFT code, r²SCAN single point with density of states (6 atoms, 405 k-points, 2,601-point k-mesh for the density of states): 8 s on 16 vCPUs (AMD EPYC)."]}}